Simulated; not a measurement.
{"material": "amorphous Zr₅₈Hf₄₂ oxide", "nominal_atomic_percent": {"Hf": 14.0, "O": 66.67, "Zr": 19.33}, "how_its_cells_were_made": "The learned potential PET-MAD-S 1.6 cooled 6 melts of about 100 atoms (starting temperature 4200 to 4500 K) at 93 to 290 K/ps, with its pressure corrected to DFT's, to 45% of their starting temperature, and then to 300 K in a few ps. VASP, in r²SCAN+rVV10 without spin, then relaxed each glass's atoms and volume at 0 K. Springs kept the hot anions from pairing. So fast a quench leaves more disorder than a real glass has, and the composition may really crystallise or unmix.", "cell": "Number 1 of 6. One cell's values scatter about the glass's.", "atoms_in_the_cell": {"Hf": 14, "O": 66, "Zr": 19}, "structure": {"method": "A learned potential's quench, last relaxed in r²SCAN+rVV10 by our DFT code.", "cubic_cell_side_angstrom": 10.591, "positions_angstrom": {"Hf": [[7.58, 6.43, 9.0], [7.17, 6.87, 2.48], [7.01, 9.81, 0.98], [10.57, 2.48, 3.53], [2.58, 10.28, 6.03], [7.53, 3.33, 4.97], [4.28, 8.43, 3.25], [5.25, 2.28, 10.5], [7.18, 0.28, 4.72], [9.92, 7.31, 0.62], [9.61, 9.39, 3.28], [4.33, 1.23, 3.42], [8.79, 4.1, 0.43], [2.16, 6.93, 6.0]], "O": [[7.16, 2.83, 0.13], [4.59, 8.08, 8.17], [5.32, 5.91, 2.28], [1.51, 4.98, 5.82], [7.84, 10.45, 2.76], [3.21, 7.8, 1.57], [8.38, 7.72, 3.92], [9.53, 4.1, 4.52], [3.43, 5.55, 9.14], [0.61, 8.37, 2.2], [5.77, 7.4, 4.4], [10.26, 5.34, 10.49], [3.56, 8.65, 5.26], [9.39, 6.0, 6.45], [0.68, 7.2, 4.6], [5.88, 8.36, 1.88], [4.48, 4.06, 0.58], [6.26, 0.95, 8.73], [7.92, 6.04, 0.73], [0.62, 2.48, 5.63], [8.25, 4.59, 9.02], [4.33, 10.47, 7.21], [9.61, 2.49, 9.8], [5.9, 4.24, 5.84], [3.57, 3.48, 6.95], [6.56, 6.54, 7.28], [2.82, 9.43, 9.77], [8.82, 0.93, 7.73], [8.53, 8.43, 1.56], [0.08, 9.49, 10.55], [3.59, 1.44, 5.35], [1.09, 6.52, 7.89], [7.3, 5.19, 3.81], [3.18, 6.57, 3.91], [5.76, 3.36, 8.48], [1.86, 3.41, 10.55], [1.98, 8.67, 7.09], [9.12, 7.75, 9.28], [5.8, 5.95, 9.68], [5.39, 10.14, 4.08], [2.44, 5.47, 1.14], [8.51, 3.34, 6.8], [1.23, 7.3, 10.39], [10.06, 6.13, 2.4], [6.67, 8.8, 9.67], [6.65, 1.67, 6.17], [6.28, 2.02, 3.74], [8.9, 1.68, 4.63], [3.97, 3.78, 3.74], [8.96, 9.88, 5.11], [0.92, 10.3, 4.93], [1.41, 0.94, 0.18], [0.93, 3.72, 8.26], [2.06, 2.05, 3.31], [3.23, 10.13, 2.68], [10.45, 0.5, 2.51], [6.93, 9.45, 6.73], [3.78, 1.64, 9.12], [9.99, 9.4, 7.54], [8.35, 0.12, 10.33], [1.4, 0.71, 7.49], [4.09, 1.93, 1.59], [1.33, 4.34, 3.23], [9.67, 2.86, 1.77], [5.36, 0.19, 0.42], [4.11, 6.18, 6.21]], "Zr": [[4.93, 5.15, 7.82], [1.48, 5.29, 9.6], [1.55, 6.49, 2.7], [10.0, 0.97, 0.55], [1.81, 2.01, 9.08], [10.32, 4.29, 6.74], [4.74, 9.83, 9.13], [8.15, 9.71, 8.41], [2.73, 3.49, 1.8], [4.35, 6.06, 0.49], [9.46, 6.17, 4.48], [5.43, 8.16, 6.41], [0.81, 8.48, 8.69], [7.8, 2.48, 8.57], [5.11, 5.41, 4.36], [10.18, 0.56, 6.21], [2.48, 3.36, 5.13], [4.91, 1.9, 7.15], [1.99, 9.51, 1.01]]}}, "density": {"method": "The volume that VASP's r²SCAN+rVV10 gave after the learned potential's quench.", "known_error": "It was 4% from the measured density (root mean square) in 45 oxide glasses and dense films.", "g_per_cm3": 7.39}, "thermal_conductivity": {"method": "Calculated by the harmonic theory of Allen and Feldman, in r²SCAN+rVV10 without spin, by our plane-wave PAW DFT code. That relaxed the cell's atoms again at its volume, to 0.003 eV/Å, and found its force constants by perturbation theory, at 500 eV and Γ. They were interpolated to 4×4×4 wavevectors, with the long-ranged forces of the Born charges. A mode's diffusivity sums its couplings to the others by the heat flux, and we gave that sum's delta function a Gaussian's standard deviation of 1.1 meV, which is four spacings of the lower half of the modes. The modes have Bose–Einstein statistics, and the structure is frozen at every temperature. Anharmonicity, the long free paths of sound waves, any electrons' heat and a film's interfaces are left out.", "known_error": "It usually reads low, and it failed its check on films. For about 55 bulk oxide glasses at room temperature, it gave a median 0.8 of the measured value, and 0.65 to 1.1 for eight in ten. About a quarter of those were measured as diffusivities, which we multiplied by our own heat capacities. For 19 oxide and nitride films the median was 0.8 too, but that range was 0.5 to 1.6, and it predicted the changes between one laboratory's films no better than assuming none. In–Zn and In–Ga–Zn oxides read 0.45 to 0.75, and no oxide of Hf or Zr could be checked. Other temperatures are nearly unchecked, and the cold values can be much lower still, as Si₃N₄'s was at 100 K.", "cautions": ["Some of these results are doubtful; see the notes after them."], "at_300_k_w_per_m_k": 0.965, "along_x_y_and_z_at_300_k_w_per_m_k": [0.999, 0.955, 0.94], "by_temperature_w_per_m_k": {"100 K": 0.453, "150 K": 0.647, "200 K": 0.791, "250 K": 0.893, "300 K": 0.965, "400 K": 1.05, "500 K": 1.1, "600 K": 1.13}, "notes_on_the_results": {"cautions": ["In this cell, some interpolated modes away from Γ are imaginary, and are left out."]}}, "dielectric_response": {"method": "Perturbation theory in r²SCAN+rVV10 by our DFT code, on a shifted 2×2×2 mesh, with the ions' part from the harmonic modes at Γ. One soft mode can dominate that part in a cell.", "known_error": "These weren't themselves checked against measurements. In 356 oxide cells both constants were a median 2% above those of a method in VASP, whose static constant erred by about 25% against measured oxides. That one was 1.6 to 1.8 times too high for five of nine films with much La or Zr, and only 0.4 to 0.6 of the four highest measured constants, those of Nb₂O₅, SrTa₂O₆, LaLuO₃ and a bismuth borate.", "electronic_dielectric_constant": 4.75, "static_dielectric_constant": 24.5, "mean_born_charges_e": {"Hf": 5.17, "O": -2.58, "Zr": 5.15}}, "notes_on_the_results": {"remarks": ["1 of the 6 melts showed Bragg peaks at first, and ended amorphous only when cooled again, faster."]}, "run_times": ["r²SCAN+rVV10 relaxation, perturbation theory with a field and Allen–Feldman sums in our DFT code (99 atoms): 681 s on 16 vCPUs (AMD EPYC)."]}